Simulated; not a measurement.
{"pair": "Ca–Ga", "atomic_numbers": [20, 31], "series": ["Short-range repulsion between Ca and another atom", "Short-range repulsion between Ga and another atom"], "about": "The energy of two neutral atoms as they're pushed together, over that of the separate atoms in the same method. It sets how an ion scatters and slows in plasma etching, sputtering and implantation. Each value is that of the lowest electronic state found with the nuclei at rest. A real collision can be too fast to stay in that state, and can eject electrons, and in a solid the neighbours change the last few eV.", "method": "All-electron calculations in PySCF, spin-unrestricted, with scalar relativity (spin-free X2C), Gaussian nuclei, density fitting and no spin–orbit coupling. The basis is Dyall's uncontracted all-electron triple-zeta one, to which we added even-tempered diffuse functions, and d and f functions in its gaps. It has no counterpoise correction. Of the functionals, r²SCAN is the main one, and only ωB97M-V has a term for dispersion.", "search": "At each distance r²SCAN searched the spins and the numbers of filled σ, π, δ and φ orbitals, in the like double-zeta basis, with real orbitals and the symmetry C2v. It moved one electron at a time, tried the neighbouring distances' configurations and orbitals, and tried opposite spins on the two atoms. The other methods ranked up to twelve of its configurations within 2 eV of its lowest, in that basis. Its own lowest few and each of theirs were then run in the triple-zeta basis, where each method gives its lowest. They all start from r²SCAN's orbitals, so they can miss a state that it puts higher or lacks, as where Hartree–Fock would part the two spins further, or slide into another of the same symmetry. No solution's stability was tested, so one may be a saddle point, and too high. For each free atom, up to eight within 2 eV were run in every method. A d-block atom was also run from every high-spin filling of its s and d orbitals, and of their hybrids. Under about 100 eV, Hartree–Fock then made a like search of its own for the pair, and gives the lower of its two results. MP2 and CCSD(T) weren't run on that search's states.", "correlated_methods": "CCSD(T) is unrestricted MP2 in the triple-zeta basis, plus the difference between CCSD(T) and MP2 in the double-zeta one, without its highest empty orbitals. For the pair it's the lowest over the configurations that are lowest in r²SCAN, ωB97M-V or MP2. A run with an amplitude over 0.6 has broken down, and isn't counted, for the pair or for an atom. CCSD(T) also needs the same Hartree–Fock determinant in both bases. So under 100 eV it isn't given where a jump in the difference between their MP2 correlation energies suggests otherwise, as at about 0.2% of points. MP2 and CCSD(T) correlate the outer 31 of the 51 electrons, and are given only at distances where a gap still lies between those and the rest. In MP2 tests of four heavy pairs that freeze shallow shells, that raised the repulsion by up to 4% at 20 to 110 eV, and by up to 16% at a few eV.", "formulas": "ZBL, Kr–C and Molière aren't calculations of this pair. They're the general screened Coulomb formulas that simulators of sputtering and implantation use, with the last two on Firsov's screening length, as in SDTrimSP's manual (Mutzke et al., report IPP 2019-02).", "numerical_checks": "A sample of 89 pairs was searched again, about twice as widely. Atoms with open d shells are the hardest to search, and there is one such atom in 39 of those pairs, and two in 14. Of the sample's 1845 distances, the second search was over 0.05 eV lower at 5 (at worst by 0.08 eV, for Mg–La at 2.2 Å, or 4% of its energy of 2.11 eV), and the first at 4 (at worst by 0.12 eV, for Br–Zr at 2 Å, or 7.1% of its energy of -1.67 eV). At 24 test geometries of 12 pairs, a much finer grid, exact integrals on the same density, and dropping fewer nearly dependent functions each moved r²SCAN's repulsion by at most 0.004 eV, and at most 0.7%.", "lab_check": "This sort of pair hasn't been checked against measurements, which we have only for pairs of noble gases. Pairs of noble gases missed our check against 26 curves of 14 pairs, which were fitted to the scattering of fast beams between 1954 and 1974, and mostly come from one review (Leonas, Sov. Phys. Usp. 15, 266 (1973)). At the middles of those curves, from 0.4 to 78 eV, r²SCAN's closest approach is off by a mean 5.4% (the mark was 5%, the signed mean is +3.7% and the worst 13%), CCSD(T)'s by 5.4% and the ZBL formula's by 9.7%. In its changes between pairs, of a mean 0.61 Å, r²SCAN is off by 21% (the mark was a third), with the right sign in 219 of the 222 over 0.1 Å.", "free_atoms_in_r²SCAN": {"Ca": {"spin": 0, "highest_filled_level_eV": -3.83}, "Ga": {"spin": 1, "highest_filled_level_eV": -3.18}}, "energies_eV": [{"distance_Å": 0.2, "r²SCAN": 11412.1, "LDA": 11390.4, "PBE0": 11408.3, "ωB97M-V": 11414.1, "Hartree–Fock": 11425.5, "MP2": 11422.1, "CCSD(T)": 11422.2, "ZBL": 11193.1, "Kr–C": 11206.7, "Molière": 10871.7}, {"distance_Å": 0.25, "r²SCAN": 6957.9, "LDA": 6941.5, "PBE0": 6955.2, "ωB97M-V": 6959.9, "Hartree–Fock": 6965.5, "MP2": 6965.0, "CCSD(T)": 6964.5, "ZBL": 6915.9, "Kr–C": 7001.6, "Molière": 6931.1}, {"distance_Å": 0.3, "r²SCAN": 4489.8, "LDA": 4476.5, "PBE0": 4487.8, "ωB97M-V": 4491.6, "Hartree–Fock": 4495.5, "MP2": 4494.9, "CCSD(T)": 4494.3, "ZBL": 4521.8, "Kr–C": 4628.4, "Molière": 4718.1}, {"distance_Å": 0.35, "r²SCAN": 3058.8, "LDA": 3047.8, "PBE0": 3057.4, "ωB97M-V": 3060.7, "Hartree–Fock": 3064.4, "MP2": 3063.5, "CCSD(T)": 3063.0, "ZBL": 3083.2, "Kr–C": 3184.3, "Molière": 3362.3}, {"distance_Å": 0.4, "r²SCAN": 2184.1, "LDA": 2174.7, "PBE0": 2183.1, "ωB97M-V": 2186.0, "Hartree–Fock": 2189.6, "MP2": 2188.8, "CCSD(T)": 2188.3, "ZBL": 2172.4, "Kr–C": 2258.0, "Molière": 2476.0}, {"distance_Å": 0.45, "r²SCAN": 1598.2, "LDA": 1590.0, "PBE0": 1597.9, "ωB97M-V": 1600.4, "Hartree–Fock": 1605.8, "MP2": 1603.2, "CCSD(T)": 1603.1, "ZBL": 1571.7, "Kr–C": 1640.2, "Molière": 1867.4}, {"distance_Å": 0.5, "r²SCAN": 1147.2, "LDA": 1140.8, "PBE0": 1146.9, "ωB97M-V": 1149.0, "Hartree–Fock": 1151.6, "MP2": 1150.0, "CCSD(T)": 1149.9, "ZBL": 1162.0, "Kr–C": 1215.4, "Molière": 1433.7}, {"distance_Å": 0.6, "r²SCAN": 612.5, "LDA": 608.5, "PBE0": 612.9, "ωB97M-V": 614.6, "Hartree–Fock": 616.0, "MP2": 614.8, "CCSD(T)": 615.0, "ZBL": 668.7, "Kr–C": 700.4, "Molière": 877.6}, {"distance_Å": 0.7, "r²SCAN": 356.7, "LDA": 353.8, "PBE0": 357.4, "ωB97M-V": 358.8, "Hartree–Fock": 360.4, "MP2": 358.8, "CCSD(T)": 359.1, "ZBL": 405.3, "Kr–C": 424.6, "Molière": 556.0}, {"distance_Å": 0.8, "r²SCAN": 223.5, "LDA": 221.2, "PBE0": 224.3, "ωB97M-V": 225.5, "Hartree–Fock": 227.8, "MP2": 225.5, "CCSD(T)": 226.0, "ZBL": 255.3, "Kr–C": 267.5, "Molière": 360.5}, {"distance_Å": 0.9, "r²SCAN": 146.2, "LDA": 144.3, "PBE0": 147.2, "ωB97M-V": 148.2, "Hartree–Fock": 151.1, "MP2": 148.2, "CCSD(T)": 148.9, "ZBL": 165.7, "Kr–C": 173.6, "Molière": 237.7}, {"distance_Å": 1.0, "r²SCAN": 97.31, "LDA": 95.39, "PBE0": 98.3, "ωB97M-V": 99.06, "Hartree–Fock": 102.5, "MP2": 98.84, "CCSD(T)": 99.83, "ZBL": 110.2, "Kr–C": 115.3, "Molière": 158.7}, {"distance_Å": 1.1, "r²SCAN": 64.63, "LDA": 62.99, "PBE0": 65.64, "ωB97M-V": 66.3, "Hartree–Fock": 70.07, "MP2": 66.1, "CCSD(T)": 67.1, "ZBL": 74.78, "Kr–C": 77.97, "Molière": 107.1}, {"distance_Å": 1.2, "r²SCAN": 43.13, "LDA": 41.75, "PBE0": 44.12, "ωB97M-V": 44.68, "Hartree–Fock": 48.06, "MP2": 44.6, "CCSD(T)": 45.46, "ZBL": 51.65, "Kr–C": 53.47, "Molière": 72.87}, {"distance_Å": 1.3, "r²SCAN": 29.08, "LDA": 27.92, "PBE0": 30.01, "ωB97M-V": 30.5, "Hartree–Fock": 33.38, "MP2": 30.57, "CCSD(T)": 31.25, "ZBL": 36.26, "Kr–C": 37.07, "Molière": 49.93}, {"distance_Å": 1.4, "r²SCAN": 19.88, "LDA": 18.92, "PBE0": 20.76, "ωB97M-V": 21.19, "Hartree–Fock": 23.59, "MP2": 21.38, "CCSD(T)": 21.91, "ZBL": 25.82, "Kr–C": 25.93, "Molière": 34.42}, {"distance_Å": 1.5, "r²SCAN": 13.79, "LDA": 12.99, "PBE0": 14.62, "ωB97M-V": 15.02, "Hartree–Fock": 16.97, "MP2": 15.28, "CCSD(T)": 15.69, "ZBL": 18.64, "Kr–C": 18.27, "Molière": 23.84}, {"distance_Å": 1.6, "r²SCAN": 9.69, "LDA": 9.02, "PBE0": 10.47, "ωB97M-V": 10.85, "Hartree–Fock": 12.38, "MP2": 11.09, "CCSD(T)": 11.37, "ZBL": 13.62, "Kr–C": 12.95, "Molière": 16.59}, {"distance_Å": 1.8, "r²SCAN": 4.59, "LDA": 4.161, "PBE0": 5.209, "ωB97M-V": 5.711, "Hartree–Fock": 6.709, "MP2": 5.758, "CCSD(T)": 5.993, "ZBL": 7.525, "Kr–C": 6.599, "Molière": 8.127}, {"distance_Å": 2.0, "r²SCAN": 1.808, "LDA": 1.535, "PBE0": 2.368, "ωB97M-V": 2.883, "Hartree–Fock": 3.566, "MP2": 2.856, "CCSD(T)": 3.077, "ZBL": 4.321, "Kr–C": 3.412, "Molière": 4.03}, {"distance_Å": 2.2, "r²SCAN": 0.314, "LDA": 0.161, "PBE0": 0.836, "ωB97M-V": 1.366, "Hartree–Fock": 1.785, "MP2": 1.292, "CCSD(T)": 1.488, "ZBL": 2.561, "Kr–C": 1.783, "Molière": 2.019}, {"distance_Å": 2.4, "r²SCAN": -0.412, "LDA": -0.471, "PBE0": 0.088, "ωB97M-V": 0.626, "Hartree–Fock": 0.828, "MP2": 0.534, "CCSD(T)": 0.692, "ZBL": 1.558, "Kr–C": 0.941, "Molière": 1.02}, {"distance_Å": 2.6, "r²SCAN": -0.677, "LDA": -0.744, "PBE0": -0.224, "ωB97M-V": 0.124, "Hartree–Fock": 0.332, "MP2": 0.251, "CCSD(T)": 0.136, "ZBL": 0.967, "Kr–C": 0.5, "Molière": 0.519}], "closest_approach": {"about": "The turning point of a head-on collision with that energy in the centre-of-mass frame, by interpolating each method's energies.", "values": [{"energy_eV": 1, "distance_Å": {"r²SCAN": 2.091, "LDA": 2.062, "PBE0": 2.171, "ωB97M-V": 2.288, "Hartree–Fock": 2.354, "MP2": 2.259, "CCSD(T)": 2.314, "ZBL": 2.586, "Kr–C": 2.381, "Molière": 2.406}, "formulas'_errors_in_%_of_r²SCAN's_distance": {"ZBL": 23.6, "Kr–C": 13.8, "Molière": 15.0}, "of_the_methods_but_Hartree–Fock": {"spread_in_%_of_r²SCAN's_distance": 12.0, "against_ZBL": "all stop the atoms closer together"}}, {"energy_eV": 3, "distance_Å": {"r²SCAN": 1.899, "LDA": 1.873, "PBE0": 1.944, "ωB97M-V": 1.989, "Hartree–Fock": 2.052, "MP2": 1.987, "CCSD(T)": 2.007, "ZBL": 2.138, "Kr–C": 2.039, "Molière": 2.085}, "formulas'_errors_in_%_of_r²SCAN's_distance": {"ZBL": 12.6, "Kr–C": 7.4, "Molière": 9.8}, "of_the_methods_but_Hartree–Fock": {"spread_in_%_of_r²SCAN's_distance": 7.0, "against_ZBL": "all stop the atoms closer together"}}, {"energy_eV": 10, "distance_Å": {"r²SCAN": 1.591, "LDA": 1.572, "PBE0": 1.613, "ωB97M-V": 1.625, "Hartree–Fock": 1.669, "MP2": 1.632, "CCSD(T)": 1.64, "ZBL": 1.702, "Kr–C": 1.676, "Molière": 1.741}, "formulas'_errors_in_%_of_r²SCAN's_distance": {"ZBL": 7.0, "Kr–C": 5.3, "Molière": 9.4}, "of_the_methods_but_Hartree–Fock": {"spread_in_%_of_r²SCAN's_distance": 4.3, "against_ZBL": "all stop the atoms closer together"}}, {"energy_eV": 30, "distance_Å": {"r²SCAN": 1.292, "LDA": 1.282, "PBE0": 1.3, "ωB97M-V": 1.304, "Hartree–Fock": 1.33, "MP2": 1.305, "CCSD(T)": 1.311, "ZBL": 1.355, "Kr–C": 1.359, "Molière": 1.437}, "formulas'_errors_in_%_of_r²SCAN's_distance": {"ZBL": 4.9, "Kr–C": 5.2, "Molière": 11.2}, "of_the_methods_but_Hartree–Fock": {"spread_in_%_of_r²SCAN's_distance": 2.3, "against_ZBL": "all stop the atoms closer together"}}, {"energy_eV": 100, "distance_Å": {"r²SCAN": 0.993, "LDA": 0.989, "PBE0": 0.996, "ωB97M-V": 0.998, "Hartree–Fock": 1.006, "MP2": 0.997, "CCSD(T)": 1.0, "ZBL": 1.025, "Kr–C": 1.036, "Molière": 1.118}, "formulas'_errors_in_%_of_r²SCAN's_distance": {"ZBL": 3.1, "Kr–C": 4.3, "Molière": 12.5}, "of_the_methods_but_Hartree–Fock": {"spread_in_%_of_r²SCAN's_distance": 1.1, "against_ZBL": "all stop the atoms closer together"}}, {"energy_eV": 300, "distance_Å": {"r²SCAN": 0.736, "LDA": 0.734, "PBE0": 0.736, "ωB97M-V": 0.737, "Hartree–Fock": 0.738, "MP2": 0.737, "CCSD(T)": 0.737, "ZBL": 0.764, "Kr–C": 0.775, "Molière": 0.844}, "formulas'_errors_in_%_of_r²SCAN's_distance": {"ZBL": 3.9, "Kr–C": 5.3, "Molière": 14.7}, "of_the_methods_but_Hartree–Fock": {"spread_in_%_of_r²SCAN's_distance": 0.5, "against_ZBL": "all stop the atoms closer together"}}, {"energy_eV": 1000, "distance_Å": {"r²SCAN": 0.521, "LDA": 0.52, "PBE0": 0.521, "ωB97M-V": 0.521, "Hartree–Fock": 0.522, "MP2": 0.521, "CCSD(T)": 0.521, "ZBL": 0.526, "Kr–C": 0.534, "Molière": 0.573}, "formulas'_errors_in_%_of_r²SCAN's_distance": {"ZBL": 1.0, "Kr–C": 2.5, "Molière": 9.9}, "of_the_methods_but_Hartree–Fock": {"spread_in_%_of_r²SCAN's_distance": 0.2, "against_ZBL": "all stop the atoms closer together"}}, {"energy_eV": 3000, "distance_Å": {"r²SCAN": 0.3527, "LDA": 0.3522, "PBE0": 0.3527, "ωB97M-V": 0.3528, "Hartree–Fock": 0.353, "MP2": 0.3529, "CCSD(T)": 0.3529, "ZBL": 0.3538, "Kr–C": 0.3584, "Molière": 0.3681}, "formulas'_errors_in_%_of_r²SCAN's_distance": {"ZBL": 0.3, "Kr–C": 1.6, "Molière": 4.4}, "of_the_methods_but_Hartree–Fock": {"spread_in_%_of_r²SCAN's_distance": 0.2, "against_ZBL": "all stop the atoms closer together"}}]}, "momentum_transfer_cross_section": {"about": "The classical scattering integral of 1 − cos θ over the impact area, at that energy in the centre-of-mass frame, by our own quadrature. A calculated curve counts only where it's positive, so the pair's attraction is left out. The nuclear stopping is the energy that the moving atom loses to one at rest, integrated over the impact area, and so is that area times half its loss in a head-on collision. It's for the elements' mean masses, and leaves out electronic stopping.", "values": [{"energy_eV": 100, "area_Å²": {"r²SCAN": 3.68, "LDA": 3.63, "PBE0": 3.7, "ωB97M-V": 3.71, "Hartree–Fock": 3.81, "MP2": 3.7, "CCSD(T)": 3.73, "ZBL": 3.92, "Kr–C": 4.0, "Molière": 4.6}, "formulas'_errors_in_%_of_r²SCAN's_area": {"ZBL": 6.7, "Kr–C": 9.0, "Molière": 25.1}, "nuclear_stopping": {"Ca on Ga": {"energy_in_the_laboratory_eV": 157, "eV_Å²": {"r²SCAN": 268.0, "ZBL": 286.0}}, "Ga on Ca": {"energy_in_the_laboratory_eV": 274, "eV_Å²": {"r²SCAN": 467.0, "ZBL": 498.0}}}}, {"energy_eV": 300, "area_Å²": {"r²SCAN": 2.11, "LDA": 2.1, "PBE0": 2.11, "ωB97M-V": 2.12, "Hartree–Fock": 2.14, "MP2": 2.12, "CCSD(T)": 2.12, "ZBL": 2.25, "Kr–C": 2.32, "Molière": 2.74}, "formulas'_errors_in_%_of_r²SCAN's_area": {"ZBL": 6.8, "Kr–C": 9.7, "Molière": 29.7}, "nuclear_stopping": {"Ca on Ga": {"energy_in_the_laboratory_eV": 472, "eV_Å²": {"r²SCAN": 462.0, "ZBL": 494.0}}, "Ga on Ca": {"energy_in_the_laboratory_eV": 822, "eV_Å²": {"r²SCAN": 804.0, "ZBL": 859.0}}}}, {"energy_eV": 1000, "area_Å²": {"r²SCAN": 1.06, "LDA": 1.06, "PBE0": 1.06, "ωB97M-V": 1.06, "Hartree–Fock": 1.06, "MP2": 1.06, "CCSD(T)": 1.06, "ZBL": 1.12, "Kr–C": 1.15, "Molière": 1.35}, "formulas'_errors_in_%_of_r²SCAN's_area": {"ZBL": 5.3, "Kr–C": 8.5, "Molière": 27.4}, "nuclear_stopping": {"Ca on Ga": {"energy_in_the_laboratory_eV": 1575, "eV_Å²": {"r²SCAN": 775.0, "ZBL": 816.0}}, "Ga on Ca": {"energy_in_the_laboratory_eV": 2740, "eV_Å²": {"r²SCAN": 1350.0, "ZBL": 1420.0}}}}, {"energy_eV": 3000, "area_Å²": {"r²SCAN": 0.532, "LDA": 0.53, "PBE0": 0.532, "ωB97M-V": 0.532, "Hartree–Fock": 0.533, "MP2": 0.533, "CCSD(T)": 0.532, "ZBL": 0.532, "Kr–C": 0.548, "Molière": 0.606}, "formulas'_errors_in_%_of_r²SCAN's_area": {"ZBL": 0.1, "Kr–C": 3.1, "Molière": 14.0}, "nuclear_stopping": {"Ca on Ga": {"energy_in_the_laboratory_eV": 4724, "eV_Å²": {"r²SCAN": 1160.0, "ZBL": 1170.0}}, "Ga on Ca": {"energy_in_the_laboratory_eV": 8219, "eV_Å²": {"r²SCAN": 2030.0, "ZBL": 2030.0}}}}]}, "electronic_states": {"about": "In r²SCAN. The screening is the energy as a share of the bare nuclei's repulsion. The spin is the excess of electrons with one spin over those with the other, or 2S. Where S² is well over S(S + 1), the determinant mixes several spin states, and its spin needn't be the true ground state's. Other methods' spins are given where their lowest configuration's differs. A dipole is positive if the second atom's end is. The next configuration's energy is over the lowest's, and is given only where one that was run lies within 1 eV. It has to differ in its numbers of σ, π, δ or φ electrons, or of doubly filled orbitals.", "values": [{"distance_Å": 0.2, "screening": 0.256, "electrons": "21 σ, 24 π, 6 δ", "spin": 3, "S²": 3.76, "highest_filled_level_eV": -4.69, "dipole_D": 0.65, "starts_tried": 16}, {"distance_Å": 0.25, "screening": 0.195, "electrons": "21 σ, 24 π, 6 δ", "spin": 3, "S²": 3.76, "highest_filled_level_eV": -4.27, "dipole_D": 0.08, "next_configuration_eV": 0.79, "starts_tried": 16}, {"distance_Å": 0.3, "screening": 0.151, "electrons": "22 σ, 24 π, 5 δ", "spin": 1, "S²": 0.75, "highest_filled_level_eV": -4.75, "dipole_D": -1.28, "spin_in_other_methods": {"Hartree–Fock": 3}, "next_configuration_eV": 0.02, "starts_tried": 18}, {"distance_Å": 0.35, "screening": 0.12, "electrons": "22 σ, 24 π, 5 δ", "spin": 1, "S²": 0.75, "highest_filled_level_eV": -4.74, "dipole_D": -3.12, "starts_tried": 15}, {"distance_Å": 0.4, "screening": 0.0979, "electrons": "22 σ, 24 π, 5 δ", "spin": 1, "S²": 0.75, "highest_filled_level_eV": -4.86, "dipole_D": -4.53, "starts_tried": 17}, {"distance_Å": 0.45, "screening": 0.0806, "electrons": "22 σ, 24 π, 5 δ", "spin": 1, "S²": 0.75, "highest_filled_level_eV": -4.2, "dipole_D": -6.13, "spin_in_other_methods": {"LDA": 3}, "next_configuration_eV": 0.02, "starts_tried": 23}, {"distance_Å": 0.5, "screening": 0.0642, "electrons": "24 σ, 23 π, 4 δ", "spin": 1, "S²": 0.77, "highest_filled_level_eV": -3.8, "dipole_D": -3.26, "next_configuration_eV": 0.34, "starts_tried": 20}, {"distance_Å": 0.6, "screening": 0.0412, "electrons": "24 σ, 22 π, 5 δ", "spin": 3, "S²": 3.76, "highest_filled_level_eV": -3.04, "dipole_D": -3.22, "next_configuration_eV": 0.97, "starts_tried": 18}, {"distance_Å": 0.7, "screening": 0.028, "electrons": "24 σ, 22 π, 5 δ", "spin": 3, "S²": 3.76, "highest_filled_level_eV": -3.45, "dipole_D": -3.88, "starts_tried": 17}, {"distance_Å": 0.8, "screening": 0.02, "electrons": "24 σ, 22 π, 5 δ", "spin": 3, "S²": 3.77, "highest_filled_level_eV": -3.34, "dipole_D": -4.43, "starts_tried": 17}, {"distance_Å": 0.9, "screening": 0.0147, "electrons": "24 σ, 22 π, 5 δ", "spin": 3, "S²": 3.77, "highest_filled_level_eV": -2.93, "dipole_D": -4.91, "next_configuration_eV": 0.68, "starts_tried": 19}, {"distance_Å": 1.0, "screening": 0.0109, "electrons": "24 σ, 22 π, 5 δ", "spin": 3, "S²": 3.77, "highest_filled_level_eV": -2.47, "dipole_D": -5.25, "spin_in_other_methods": {"LDA": 1, "PBE0": 1, "ωB97M-V": 1, "MP2": 1, "CCSD(T)": 1}, "next_configuration_eV": 0.0, "starts_tried": 17}, {"distance_Å": 1.1, "screening": 0.00796, "electrons": "24 σ, 23 π, 4 δ", "spin": 1, "S²": 0.76, "highest_filled_level_eV": -2.9, "dipole_D": -6.87, "spin_in_other_methods": {"Hartree–Fock": 3}, "next_configuration_eV": 0.48, "starts_tried": 14}, {"distance_Å": 1.2, "screening": 0.0058, "electrons": "24 σ, 23 π, 4 δ", "spin": 1, "S²": 0.76, "highest_filled_level_eV": -2.85, "dipole_D": -7.0, "spin_in_other_methods": {"Hartree–Fock": 3}, "next_configuration_eV": 0.64, "starts_tried": 14}, {"distance_Å": 1.3, "screening": 0.00423, "electrons": "24 σ, 23 π, 4 δ", "spin": 1, "S²": 0.76, "highest_filled_level_eV": -2.79, "dipole_D": -7.11, "spin_in_other_methods": {"Hartree–Fock": 3}, "next_configuration_eV": 0.57, "starts_tried": 14}, {"distance_Å": 1.4, "screening": 0.00312, "electrons": "24 σ, 23 π, 4 δ", "spin": 1, "S²": 0.76, "highest_filled_level_eV": -2.71, "dipole_D": -7.22, "spin_in_other_methods": {"Hartree–Fock": 3}, "next_configuration_eV": 0.43, "starts_tried": 16}, {"distance_Å": 1.5, "screening": 0.00232, "electrons": "24 σ, 23 π, 4 δ", "spin": 1, "S²": 0.76, "highest_filled_level_eV": -2.62, "dipole_D": -7.33, "spin_in_other_methods": {"Hartree–Fock": 3}, "next_configuration_eV": 0.27, "starts_tried": 16}, {"distance_Å": 1.6, "screening": 0.00174, "electrons": "24 σ, 23 π, 4 δ", "spin": 1, "S²": 0.76, "highest_filled_level_eV": -2.52, "dipole_D": -7.45, "spin_in_other_methods": {"Hartree–Fock": 3, "MP2": 3, "CCSD(T)": 3}, "next_configuration_eV": 0.09, "starts_tried": 16}, {"distance_Å": 1.8, "screening": 0.000925, "electrons": "25 σ, 22 π, 4 δ", "spin": 3, "S²": 3.76, "highest_filled_level_eV": -3.39, "dipole_D": -1.23, "next_configuration_eV": 0.31, "starts_tried": 17}, {"distance_Å": 2.0, "screening": 0.000405, "electrons": "25 σ, 22 π, 4 δ", "spin": 3, "S²": 3.75, "highest_filled_level_eV": -3.53, "dipole_D": -2.14, "next_configuration_eV": 0.75, "starts_tried": 16}, {"distance_Å": 2.2, "screening": 7.74e-05, "electrons": "25 σ, 22 π, 4 δ", "spin": 3, "S²": 3.75, "highest_filled_level_eV": -3.72, "dipole_D": -3.17, "starts_tried": 18}, {"distance_Å": 2.4, "screening": -0.000111, "electrons": "25 σ, 22 π, 4 δ", "spin": 3, "S²": 3.75, "highest_filled_level_eV": -3.56, "dipole_D": -3.98, "next_configuration_eV": 0.55, "starts_tried": 19}, {"distance_Å": 2.6, "screening": -0.000197, "electrons": "25 σ, 22 π, 4 δ", "spin": 3, "S²": 3.75, "highest_filled_level_eV": -3.35, "dipole_D": -4.55, "spin_in_other_methods": {"LDA": 1, "PBE0": 1, "ωB97M-V": 1, "Hartree–Fock": 1, "MP2": 1, "CCSD(T)": 1}, "next_configuration_eV": 0.18, "starts_tried": 20}]}, "convergence_with_the_basis": [{"distance_Å": 0.35, "r²SCAN_eV": {"double_zeta": 3099.7, "triple_zeta": 3058.8, "quadruple_zeta": 3055.7}, "triple_over_quadruple_in_%": 0.1}, {"distance_Å": 0.7, "r²SCAN_eV": {"double_zeta": 362.9, "triple_zeta": 356.7, "quadruple_zeta": 356.3}, "triple_over_quadruple_in_%": 0.1}, {"distance_Å": 1.3, "r²SCAN_eV": {"double_zeta": 29.69, "triple_zeta": 29.08, "quadruple_zeta": 28.93}, "triple_over_quadruple_in_%": 0.5}, {"distance_Å": 2.0, "r²SCAN_eV": {"double_zeta": 1.921, "triple_zeta": 1.808, "quadruple_zeta": 1.791}, "triple_over_quadruple_in_%": 1.0}], "against_VASP": {"about": "How close VASP's PAW files can come. These are other runs than those above: r²SCAN without spin and with Fermi smearing of 0.3 eV, for the pair and its atoms, so that both codes treat spin and occupations alike. The values are free energies. VASP had its PBE-made files, a cubic box of 11 Å and the stated cutoff. Its error is against PySCF with all electrons, and includes those of its frozen cores, its overlapping spheres, its cutoff and its box, and that of PySCF's basis. The box's reached 3.5% in tests with Cs, at 3 eV. VASP's error is given as a percentage only where the all-electron repulsion is over 3 eV. A null is a run that didn't converge or finish, as VASP's may not where its spheres overlap far.", "values": [{"distance_Å": 0.8, "all_electrons_eV": 224.1, "VASP_eV": {"Ca_pv and Ga at 400 eV": 114.6, "Ca_sv and Ga_d at 400 eV": 296.1, "Ca_sv_GW and Ga_sv_GW at 900 eV": 304.0}, "error_in_%": {"Ca_pv and Ga at 400 eV": -48.9, "Ca_sv and Ga_d at 400 eV": 32.1, "Ca_sv_GW and Ga_sv_GW at 900 eV": 35.7}}, {"distance_Å": 0.9, "all_electrons_eV": 146.7, "VASP_eV": {"Ca_pv and Ga at 400 eV": 77.66, "Ca_sv and Ga_d at 400 eV": 176.9, "Ca_sv_GW and Ga_sv_GW at 900 eV": 181.1}, "error_in_%": {"Ca_pv and Ga at 400 eV": -47.0, "Ca_sv and Ga_d at 400 eV": 20.6, "Ca_sv_GW and Ga_sv_GW at 900 eV": 23.5}}, {"distance_Å": 1.0, "all_electrons_eV": 97.28, "VASP_eV": {"Ca_pv and Ga at 400 eV": 51.87, "Ca_sv and Ga_d at 400 eV": 107.6, "Ca_sv_GW and Ga_sv_GW at 900 eV": 109.8}, "error_in_%": {"Ca_pv and Ga at 400 eV": -46.7, "Ca_sv and Ga_d at 400 eV": 10.6, "Ca_sv_GW and Ga_sv_GW at 900 eV": 12.9}}, {"distance_Å": 1.1, "all_electrons_eV": 64.63, "VASP_eV": {"Ca_pv and Ga at 400 eV": 34.57, "Ca_sv and Ga_d at 400 eV": 68.85, "Ca_sv_GW and Ga_sv_GW at 900 eV": 68.31}, "error_in_%": {"Ca_pv and Ga at 400 eV": -46.5, "Ca_sv and Ga_d at 400 eV": 6.5, "Ca_sv_GW and Ga_sv_GW at 900 eV": 5.7}}, {"distance_Å": 1.2, "all_electrons_eV": 43.13, "VASP_eV": {"Ca_pv and Ga at 400 eV": 23.48, "Ca_sv and Ga_d at 400 eV": 45.58, "Ca_sv_GW and Ga_sv_GW at 900 eV": 43.99}, "error_in_%": {"Ca_pv and Ga at 400 eV": -45.6, "Ca_sv and Ga_d at 400 eV": 5.7, "Ca_sv_GW and Ga_sv_GW at 900 eV": 2.0}}, {"distance_Å": 1.3, "all_electrons_eV": 29.06, "VASP_eV": {"Ca_pv and Ga at 400 eV": 16.63, "Ca_sv and Ga_d at 400 eV": 30.48, "Ca_sv_GW and Ga_sv_GW at 900 eV": 29.25}, "error_in_%": {"Ca_pv and Ga at 400 eV": -42.8, "Ca_sv and Ga_d at 400 eV": 4.9, "Ca_sv_GW and Ga_sv_GW at 900 eV": 0.7}}, {"distance_Å": 1.4, "all_electrons_eV": 19.85, "VASP_eV": {"Ca_pv and Ga at 400 eV": 12.39, "Ca_sv and Ga_d at 400 eV": 20.64, "Ca_sv_GW and Ga_sv_GW at 900 eV": 19.89}, "error_in_%": {"Ca_pv and Ga at 400 eV": -37.6, "Ca_sv and Ga_d at 400 eV": 3.9, "Ca_sv_GW and Ga_sv_GW at 900 eV": 0.2}}, {"distance_Å": 1.5, "all_electrons_eV": 13.75, "VASP_eV": {"Ca_pv and Ga at 400 eV": 9.625, "Ca_sv and Ga_d at 400 eV": 14.21, "Ca_sv_GW and Ga_sv_GW at 900 eV": 13.75}, "error_in_%": {"Ca_pv and Ga at 400 eV": -30.0, "Ca_sv and Ga_d at 400 eV": 3.4, "Ca_sv_GW and Ga_sv_GW at 900 eV": 0.0}}, {"distance_Å": 1.6, "all_electrons_eV": 9.614, "VASP_eV": {"Ca_pv and Ga at 400 eV": 7.587, "Ca_sv and Ga_d at 400 eV": 9.934, "Ca_sv_GW and Ga_sv_GW at 900 eV": 9.616}, "error_in_%": {"Ca_pv and Ga at 400 eV": -21.1, "Ca_sv and Ga_d at 400 eV": 3.3, "Ca_sv_GW and Ga_sv_GW at 900 eV": 0.0}}, {"distance_Å": 1.8, "all_electrons_eV": 4.713, "VASP_eV": {"Ca_pv and Ga at 400 eV": 4.492, "Ca_sv and Ga_d at 400 eV": 4.914, "Ca_sv_GW and Ga_sv_GW at 900 eV": 4.712}, "error_in_%": {"Ca_pv and Ga at 400 eV": -4.7, "Ca_sv and Ga_d at 400 eV": 4.3, "Ca_sv_GW and Ga_sv_GW at 900 eV": 0.0}}, {"distance_Å": 2.0, "all_electrons_eV": 2.161, "VASP_eV": {"Ca_pv and Ga at 400 eV": 2.294, "Ca_sv and Ga_d at 400 eV": 2.276, "Ca_sv_GW and Ga_sv_GW at 900 eV": 2.163}}, {"distance_Å": 2.2, "all_electrons_eV": 0.752, "VASP_eV": {"Ca_pv and Ga at 400 eV": 0.885, "Ca_sv and Ga_d at 400 eV": 0.819, "Ca_sv_GW and Ga_sv_GW at 900 eV": 0.76}}]}, "run_times": ["a free atom's levels in PySCF, in r²SCAN and then Hartree–Fock, to choose its frozen core, 2 runs (1 atoms): 3 s each on 16 vCPUs (AMD EPYC).", "all-electron runs of a free atom in PySCF: a search of its configurations in r²SCAN, and then LDA, PBE0, ωB97M-V, Hartree–Fock, MP2 and CCSD(T), 2 runs (1 atoms): 21 to 25 s each on 16 vCPUs (AMD EPYC).", "all-electron runs of the pair at each distance in PySCF: a search of its configurations in r²SCAN, and then LDA, PBE0, ωB97M-V, Hartree–Fock, MP2 and CCSD(T) (2 atoms): 2,598 s on 32 vCPUs (AMD EPYC).", "a search of the pair's configurations, in all-electron Hartree–Fock in PySCF (2 atoms): 863 s on 16 vCPUs (AMD EPYC).", "all-electron r²SCAN single points without spin in PySCF, of the pair and its atoms (2 atoms): 87 s on 16 vCPUs (AMD EPYC)."]}